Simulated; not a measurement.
{"formula": "BiMgMn2O6", "space_group": "R3", "property": "magnetic ground state among collinear orders", "method": {"name": "r²SCAN+U (U = 1.7 eV on Mn)", "program": "dft", "known_error": "On oxides and halides with a U in our tests, it told rightly whether a magnet has a net moment or is an antiferromagnet in 158 of 184, missed measured ordered moments by 0.3 μB on average, and gave an order to 10 of 11 that really have none. Its competing phases and elements may have used any of our builds. Put on one zero, their energies agreed within 0.13 meV per atom in nine of ten, but about one magnetic run in fifty ended in another state."}, "notes": ["The moments are spins alone, and a site's is that within a sphere whose radius is about 0.4 of its atom's shortest bond.", "A label such as Mn1 counts that element's sites, in the structure's order.", "The values with spin–orbit coupling rest on a further run, with no atom moved and the spins started along c. All the others leave it out.", "The polarisation is averaged over about 0.1 eV."], "caution": "Some of these results are doubtful; see the notes after them.", "structure": {"cell": {"a": 5.3, "c": 13.452}, "sites": [["Bi", "3a", 0, 0, 0], ["Mg", "3a", 0, 0, 0.4816], ["Mn", "3a", 0, 0, 0.2702], ["Mn", "3a", 0, 0, 0.7737], ["O", "9b", 0.0145, 0.4352, 0.0328], ["O", "9b", 0.0143, 0.6212, 0.5308]], "relaxed_in": "r²SCAN+U (U = 1.7 eV on Mn)", "starting_structure": "a calculated one from the Alexandria database"}, "values": {"magnetic_order": "ferromagnetic", "kind_of_order_is_decided_in_this_method": true, "net_moment_μB_per_formula_unit": 7.0, "magnetisation_T": 0.75, "site_moments_μB": {"Mn1": 3.25, "Mn2": 3.1, "O1": -0.04, "O2": -0.05}, "spin_polarisation_at_fermi_level_percent": 100, "whole_band_gap_of_the_insulating_spin_eV": 3.04, "with_spin_orbit": {"sizes_of_spin_moments_μB": {"Mn": {"from": 3.1, "to": 3.25}}, "net_spin_moment_μB_per_formula_unit": 6.99}, "without_it_on_the_same_k_points": {"sizes_of_spin_moments_μB": {"Mn": {"from": 3.1, "to": 3.25}}, "net_spin_moment_μB_per_formula_unit": 7.0}, "list_of_orders": [{"order": "parallel spins", "energy_meV_per_magnetic_atom": 0}, {"order": "spins opposed in 1/6 of the Mn1–Mn2 pairs at 3.77 Å and 1/6 at 3.82 Å", "energy_meV_per_magnetic_atom": 38}, {"order": "spins opposed in 1/4 of the Mn1–Mn2 pairs at 3.77 Å and 1/4 at 3.82 Å", "energy_meV_per_magnetic_atom": 53}, {"order": "spins opposed in 1/3 of the Mn1–Mn2 pairs at 3.77 Å and 1/3 at 3.82 Å", "energy_meV_per_magnetic_atom": 66}, {"order": "spins opposed in all of the Mn1–Mn2 pairs at 3.77 Å and all at 3.82 Å", "energy_meV_per_magnetic_atom": 251}]}, "ground_state": {"method": "r²SCAN+U", "program": "dft", "energy_above_hull_meV_per_atom": 109}, "notes_on_the_results": {"notes": ["By their coarse meshes of k-points, the list's energies can be several meV off.", "The pairs that O bridges at over 140° are Mn–O–Mn at 3.77 Å (144°) and 3.82 Å (156°).", "This is the lowest state found from ten collinear starts. The list's distances and energies, per Mn, are from rougher runs with fewer k-points, on the structure relaxed from parallel spins. With the two compared states relaxed and with the full k-points, the best other state (spins opposed in 1/3 of the pairs at 3.77 Å and 2/3 at 3.82 Å) lies 16.0 meV per Mn higher. The best other state turns over less often than the simplest orders do, as with two layers up and two down, or unevenly, as with one spin in four. Against parallel spins, the lowest of the simplest lies at +66 meV per Mn in the rougher runs. The gap depends on the magnetic order: on the k-points of the final runs in r²SCAN+U, an order with opposed spins at +16.0 meV per Mn has a gap of about 0.9 eV, where the given order has none. The list leaves out further states, from +107 up.", "The best other state, which lay at +141 meV per Mn in the rougher runs, has relaxed into a structure that differs from the ground state's by a strain of up to 4.4% and shifts of up to 0.13 Å. A start with parallel spins that is relaxed from there reaches no clearly lower form.", "The Mn ions lie on a symmetry axis and, by a rough count from the net moment, may have their d level partly filled, and no run started from a Jahn–Teller distortion that alternates from ion to ion. So r²SCAN+U could have missed a gap that needs such a distortion, or an order of the orbitals or charges.", "The electrons with a U may settle in several states, and this is the lowest that a search found in this cell.", "It is a half-metal, with its gap in the minority spin.", "The crystal comes out as a metal with its U, which suits insulators: a U favours moments, and an order of charges or orbitals that would open a gap can be missed."]}}